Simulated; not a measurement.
{"material": "amorphous SiO₂/largely crystalline HfO₂ with an oxide layer of 75% Ge and 25% Ce", "family": "dipole layers between amorphous silica and largely crystalline hafnia", "design": {"dopant": "Ge", "codopant": "Ce", "share": 25}, "added_cations_1e14_per_cm2": {"Ce": 1.81, "Ge": 5.44}, "method": "Learned potentials made this structure. NEP89 quenched the two films, and PET-MAD relaxed them, and then, with every mass set to 25 u, melted the middle of the stack at 5000 K, held it at 3200 K for 4.5 ps, cooled it to 1400 K in 9 ps and then to 100 K, and relaxed it. r²SCAN at 500 eV (PAW, Γ point, dipole correction) then relaxed it for up to 12 steps, towards 0.12 eV/Å. Atoms tagged 0 stayed where the potentials put them, and those tagged 2 moved as one body. The undoped stacks' and crystalline oxides' values were calculated beforehand in the DFT code, with the same PAW files. A threshold shift is the vacuum step of a blank, which is the same stack with a layer of HfO₂, less this stack's.", "check_against_measurements": "This method missed its check: for six elements, differences between mean shifts were 0.32 V off, where 0.25 was allowed and predicting no change gives 0.44. That supports a large change's direction, and not its size. The other quantities are unchecked. No measured shift was compared for Ce. No measured shift was compared for Ge.", "limits": "There is no silicon channel, gate metal or fixed charge, and the layer was put at the interface by hand. The potentials have no explicit long-range electrostatics. PET-MAD's energies favour large dipoles more than r²SCAN's do, so it probably exaggerates differences between layers. The slab's free faces can set its gap. The melt's height is fixed by an assumed volume for each oxide, which the added thickness mostly repeats.", "note": "This is one small glass. Its step scatters from glass to glass by 0.6 to 1.2 V, depending on the layer, so only the mean of many is a prediction. A state's shares are as the DFT code divides it among the atoms, and another division would give other shares.", "zero_of_the_shifts": "The blank only adds HfO₂ to HfO₂, which should shift nothing, yet its vacuum step lies 0.26 ± 0.05 V from that of the stack with no layer, for an unknown cause. So the zero of these shifts is unsure by about that much, and those from the blank were mostly more negative than the measured ones.", "threshold_shift_of_all_cells_V": {"mean": -0.281, "standard_error": 0.07, "cells": 121, "mean_from_the_stack_with_no_layer": -0.006}, "r2SCAN": {"vacuum_step_hafnia_less_silica_eV": -1.426, "slab_gap_eV": 1.171, "highest_filled_state_shares": {"Si": 0.0, "O": 0.94, "Hf": 0.06, "Ge": 0.0, "Ce": 0.01}, "lowest_empty_state_shares": {"Si": 0.0, "O": 0.03, "Hf": 0.0, "Ge": 0.0, "Ce": 0.97}, "threshold_shift_V": -0.179, "largest_force_left_eV_per_angstrom": 0.075, "dopants": {"Ce": {"effective_coordination_number": 3.99, "oxygen_bond_angstrom": 2.202, "share_of_its_oxygens_on_Si": 0.12, "share_of_its_oxygens_on_Hf": 1.0}, "Ge": {"effective_coordination_number": 3.97, "oxygen_bond_angstrom": 1.752, "share_of_its_oxygens_on_Si": 0.5, "share_of_its_oxygens_on_Hf": 0.45}}, "Si_O_Si_bridges": 40, "oxygens_on_one_Si": 16, "O_O_bonds": 0}, "structure_from_the_learned_potentials": {"cell_angstrom": [10.5, 10.5, 29.0], "elements": "Si Si O O Si O O Si O Si Si Si O O O O Si Si O O O O Si O O O O O Si O Si O O O O O Si O Si O Si O O O O O O O O O Si O Si Si Si Si O Si O O O O O Si Si O O O O O O Si O Hf O Hf O O O O O O O O O Hf O Hf Hf O O O O O O Hf Hf O Hf Hf O O O O O O Hf Hf O Hf Hf Hf O O Hf O Hf O O Hf O Hf O O Hf Hf O Hf O O O O O O Hf O O O O Hf O Hf O O Ge O O O O Ge O O Ge Ge O O O O O O Ce O O Ge Ce O Ge O", "tags": "011000010001101000101101010110100101011010111000000101110001111011010101222121111121211212211212111121122221112122212222222212112221112211221111111111111111111111111111", "positions_angstrom": [[4.136, 7.156, 6.21], [7.659, 9.553, 12.6], [7.481, 3.578, 11.038], [8.192, 3.64, 8.528], [0.783, 10.255, 5.862], [3.46, 0.611, 8.894], [5.888, 6.121, 8.428], [3.683, 8.634, 11.52], [10.328, 5.417, 7.806], [1.398, 2.364, 6.355], [1.23, 7.497, 5.781], [7.486, 6.527, 12.653], [8.032, 9.282, 11.004], [1.045, 3.868, 5.931], [2.078, 4.328, 9.917], [9.166, 0.664, 8.727], [3.33, 0.616, 7.286], [4.938, 7.411, 8.825], [6.235, 5.483, 12.803], [4.761, 0.127, 6.747], [7.558, 0.285, 19.451], [8.693, 5.844, 13.491], [5.347, 4.935, 7.406], [3.518, 10.251, 11.266], [4.253, 4.158, 8.315], [7.256, 8.064, 13.152], [7.31, 9.97, 6.963], [1.246, 6.819, 9.833], [8.812, 7.892, 10.59], [4.71, 5.647, 6.09], [8.759, 3.698, 10.053], [0.608, 2.029, 7.736], [0.932, 1.259, 5.226], [1.211, 0.781, 10.07], [3.703, 7.352, 7.768], [4.711, 4.571, 10.793], [5.804, 9.42, 7.031], [3.455, 2.357, 10.548], [9.021, 5.811, 15.085], [8.168, 1.87, 6.581], [0.02, 1.452, 9.167], [9.794, 10.191, 6.458], [8.975, 10.166, 13.325], [5.32, 2.617, 12.672], [2.16, 8.235, 11.842], [0.265, 6.257, 5.337], [1.03, 7.616, 7.41], [5.348, 8.243, 5.963], [2.071, 10.156, 6.88], [5.714, 8.797, 8.535], [7.937, 3.423, 6.954], [9.876, 2.512, 10.199], [8.584, 0.428, 7.205], [2.841, 0.877, 10.311], [3.634, 3.825, 9.837], [1.038, 7.208, 11.404], [6.418, 3.913, 6.778], [10.377, 4.962, 6.244], [2.784, 7.264, 5.353], [4.339, 7.703, 10.332], [10.099, 7.888, 11.592], [9.804, 4.882, 10.535], [1.648, 7.684, 16.756], [0.256, 6.779, 8.575], [5.954, 1.462, 13.668], [7.816, 6.68, 11.055], [2.973, 2.084, 6.657], [9.384, 7.591, 9.09], [0.846, 8.879, 5.01], [1.238, 5.83, 12.22], [8.918, 4.305, 6.0], [10.03, 0.085, 14.478], [3.591, 0.267, 23.925], [10.211, 7.264, 22.462], [6.077, 2.015, 22.162], [5.658, 4.436, 18.284], [6.075, 5.514, 22.169], [6.01, 3.242, 16.813], [3.303, 6.472, 14.865], [7.343, 4.011, 19.451], [6.229, 6.189, 17.677], [7.45, 7.301, 20.169], [0.826, 9.013, 22.17], [10.244, 6.897, 20.305], [0.824, 5.516, 22.175], [8.558, 5.721, 19.934], [2.549, 0.271, 20.173], [2.298, 2.016, 23.554], [5.173, 9.96, 16.573], [8.84, 3.764, 23.93], [8.8, 2.02, 21.966], [4.664, 9.107, 18.347], [5.03, 0.078, 20.403], [3.553, 2.022, 21.97], [9.982, 9.297, 17.849], [10.211, 3.765, 22.459], [3.876, 1.704, 19.746], [0.741, 1.097, 14.027], [1.075, 0.483, 18.848], [8.621, 2.248, 19.844], [6.076, 9.014, 22.167], [7.188, 8.728, 17.782], [10.105, 0.832, 20.118], [3.552, 9.013, 21.973], [3.589, 3.764, 23.928], [8.798, 5.514, 21.974], [2.297, 5.514, 23.559], [6.411, 8.949, 19.78], [4.922, 7.602, 20.399], [0.395, 7.478, 18.473], [2.297, 9.013, 23.557], [3.338, 8.781, 19.889], [8.84, 0.267, 23.92], [8.838, 7.265, 23.932], [7.546, 9.013, 23.555], [1.042, 5.453, 17.906], [10.214, 0.265, 22.453], [6.398, 3.763, 23.98], [3.548, 5.514, 21.972], [7.548, 2.016, 23.55], [3.588, 7.264, 23.927], [4.964, 0.265, 22.456], [6.401, 0.267, 23.98], [1.148, 3.763, 23.986], [1.893, 5.635, 16.035], [7.546, 5.513, 23.557], [8.365, 7.256, 15.617], [8.139, 2.721, 15.909], [1.151, 0.266, 23.98], [1.148, 7.267, 23.99], [6.398, 7.265, 23.982], [8.84, 2.053, 17.856], [6.803, 0.494, 16.511], [1.478, 9.018, 19.14], [4.96, 3.764, 22.455], [8.8, 9.011, 21.972], [4.534, 3.677, 19.98], [9.007, 6.523, 18.081], [0.826, 2.017, 22.167], [4.961, 7.262, 22.456], [2.127, 2.443, 18.929], [8.407, 10.479, 17.589], [0.134, 5.827, 15.251], [3.612, 4.534, 17.44], [4.176, 7.929, 14.552], [1.748, 0.311, 16.899], [5.587, 8.312, 15.501], [2.462, 6.833, 19.58], [0.35, 9.225, 14.877], [1.653, 9.296, 16.02], [9.712, 3.272, 14.752], [1.988, 3.599, 15.164], [0.89, 4.424, 11.235], [7.595, 7.11, 17.156], [9.882, 3.829, 20.296], [6.436, 0.113, 12.853], [4.346, 1.218, 17.794], [7.22, 2.207, 14.287], [4.494, 8.33, 12.884], [3.3, 9.336, 15.333], [3.756, 2.558, 16.288], [4.818, 1.127, 14.844], [1.066, 3.149, 12.397], [5.979, 4.022, 11.859], [2.235, 4.817, 19.583], [8.178, 4.749, 15.986], [0.721, 2.851, 14.093], [9.259, 0.721, 15.752]]}, "structure_after_r2SCAN": {"cell_angstrom": [10.5, 10.5, 29.0], "elements": "Si Si O O Si O O Si O Si Si Si O O O O Si Si O O O O Si O O O O O Si O Si O O O O O Si O Si O Si O O O O O O O O O Si O Si Si Si Si O Si O O O O O Si Si O O O O O O Si O Hf O Hf O O O O O O O O O Hf O Hf Hf O O O O O O Hf Hf O Hf Hf O O O O O O Hf Hf O Hf Hf Hf O O Hf O Hf O O Hf O Hf O O Hf Hf O Hf O O O O O O Hf O O O O Hf O Hf O O Ge O O O O Ge O O Ge Ge O O O O O O Ce O O Ge Ce O Ge O", "tags": "011000010001101000101101010110100101011010111000000101110001111011010101222121111121211212211212111121122221112122212222222212112221112211221111111111111111111111111111", "positions_angstrom": [[4.136, 7.156, 6.21], [7.839, 9.626, 12.453], [7.506, 3.633, 11.033], [8.192, 3.64, 8.528], [0.783, 10.255, 5.862], [3.46, 0.611, 8.894], [5.888, 6.121, 8.428], [3.717, 8.657, 11.5], [10.328, 5.417, 7.806], [1.398, 2.364, 6.355], [1.23, 7.497, 5.781], [7.568, 6.603, 12.571], [8.125, 9.333, 10.858], [1.045, 3.868, 5.931], [2.11, 4.348, 9.853], [9.166, 0.664, 8.727], [3.33, 0.616, 7.286], [4.938, 7.411, 8.825], [6.281, 5.604, 12.767], [4.761, 0.127, 6.747], [7.976, 0.318, 19.304], [8.783, 5.846, 13.328], [5.347, 4.935, 7.406], [3.522, 10.268, 11.259], [4.253, 4.158, 8.315], [7.437, 8.157, 13.062], [7.31, 9.97, 6.963], [1.265, 6.833, 9.819], [8.861, 7.917, 10.514], [4.71, 5.647, 6.09], [8.781, 3.717, 10.037], [0.608, 2.029, 7.736], [0.932, 1.259, 5.226], [1.219, 0.802, 10.071], [3.703, 7.352, 7.768], [4.712, 4.604, 10.804], [5.804, 9.42, 7.031], [3.495, 2.369, 10.546], [9.195, 5.832, 14.899], [8.168, 1.87, 6.581], [0.019, 1.454, 9.166], [9.794, 10.191, 6.458], [9.188, 10.238, 13.111], [5.44, 2.746, 12.751], [2.209, 8.23, 11.873], [0.265, 6.257, 5.337], [1.03, 7.616, 7.41], [5.348, 8.243, 5.963], [2.071, 10.156, 6.88], [5.714, 8.797, 8.535], [7.937, 3.423, 6.954], [9.873, 2.516, 10.197], [8.584, 0.428, 7.205], [2.849, 0.898, 10.309], [3.658, 3.836, 9.832], [1.082, 7.226, 11.391], [6.418, 3.913, 6.778], [10.377, 4.962, 6.244], [2.784, 7.264, 5.353], [4.324, 7.701, 10.314], [10.132, 7.897, 11.539], [9.837, 4.898, 10.494], [1.856, 7.683, 16.509], [0.256, 6.779, 8.575], [6.207, 1.513, 13.54], [7.836, 6.728, 10.965], [2.973, 2.084, 6.657], [9.402, 7.612, 9.022], [0.846, 8.879, 5.01], [1.278, 5.834, 12.185], [8.918, 4.305, 6.0], [10.276, 0.074, 14.259], [4.003, 0.266, 23.738], [10.623, 7.263, 22.275], [6.489, 2.014, 21.975], [6.063, 4.434, 18.206], [6.487, 5.513, 21.982], [6.408, 3.252, 16.697], [3.6, 6.457, 14.756], [7.76, 3.984, 19.304], [6.588, 6.19, 17.599], [7.861, 7.292, 20.016], [1.238, 9.012, 21.982], [10.659, 6.86, 20.116], [1.235, 5.514, 21.988], [8.961, 5.706, 19.767], [2.979, 0.258, 19.966], [2.71, 2.014, 23.367], [5.424, 10.066, 16.416], [9.251, 3.762, 23.743], [9.212, 2.019, 21.779], [4.97, 9.185, 18.174], [5.465, 0.136, 20.21], [3.965, 2.021, 21.783], [10.272, 9.215, 17.671], [10.622, 3.764, 22.272], [4.279, 1.711, 19.561], [1.018, 1.066, 13.842], [1.473, 0.527, 18.699], [9.022, 2.219, 19.674], [6.488, 9.013, 21.98], [7.542, 8.73, 17.673], [10.51, 0.796, 19.97], [3.963, 9.012, 21.786], [4.001, 3.763, 23.741], [9.209, 5.513, 21.786], [2.709, 5.512, 23.372], [6.821, 8.954, 19.648], [5.325, 7.621, 20.199], [0.749, 7.494, 18.292], [2.709, 9.012, 23.37], [3.706, 8.762, 19.697], [9.252, 0.266, 23.733], [9.25, 7.264, 23.745], [7.958, 9.012, 23.368], [1.42, 5.419, 17.682], [10.626, 0.264, 22.266], [6.81, 3.762, 23.793], [3.96, 5.513, 21.785], [7.96, 2.014, 23.363], [4.0, 7.263, 23.74], [5.376, 0.264, 22.268], [6.812, 0.266, 23.793], [1.56, 3.762, 23.799], [2.044, 5.671, 15.771], [7.958, 5.512, 23.37], [8.572, 7.263, 15.462], [8.462, 2.694, 15.784], [1.563, 0.265, 23.793], [1.56, 7.266, 23.802], [6.81, 7.264, 23.795], [9.262, 2.026, 17.686], [7.094, 0.539, 16.444], [1.85, 9.034, 18.922], [5.372, 3.763, 22.268], [9.212, 9.01, 21.785], [4.956, 3.668, 19.855], [9.38, 6.492, 17.895], [1.238, 2.015, 21.98], [5.373, 7.261, 22.269], [2.447, 2.512, 18.95], [8.758, 10.462, 17.415], [0.314, 5.861, 14.987], [4.07, 4.425, 17.334], [4.406, 7.963, 14.468], [1.894, 0.316, 16.72], [5.816, 8.377, 15.39], [2.842, 6.804, 19.362], [0.578, 9.202, 14.635], [1.843, 9.324, 15.823], [10.042, 3.233, 14.682], [2.301, 3.625, 14.97], [0.934, 4.453, 11.165], [7.938, 7.124, 17.056], [10.326, 3.83, 20.105], [6.636, 0.213, 12.658], [4.538, 1.326, 17.526], [7.484, 2.228, 14.164], [4.637, 8.375, 12.794], [3.501, 9.367, 15.188], [4.291, 2.792, 15.976], [5.119, 1.091, 14.726], [1.222, 3.146, 12.262], [6.027, 4.132, 11.836], [2.503, 4.785, 19.453], [8.445, 4.729, 15.819], [1.018, 2.818, 13.962], [9.511, 0.673, 15.553]]}, "run_times": ["melt and quench of 2 cells with the learned potential PET-MAD, 64 runs (168 atoms): 2,099 to 6,248 s each on 4 vCPUs (AMD EPYC, Intel Xeon).", "r²SCAN relaxation, 127 runs (168 atoms): 336 to 10,335 s each on 16 vCPUs (AMD EPYC, Intel Xeon).", "HSE06 single point, 4 runs (168 atoms): 605 to 1,280 s each on 16 vCPUs (AMD EPYC, Intel Xeon)."]}